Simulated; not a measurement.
{"formula": "Rb2NaP", "space_group": "P6_3/mmc", "property": "phonon spectrum", "method": {"name": "harmonic phonons by finite displacements in r²SCAN+rVV10", "program": "Our DFT code for the forces and phonopy 4.13 for the interpolation, with our own scripts for the force constants and sums", "known_error": "In our tests of r²SCAN on insulators without moments, the highest optical frequency at Γ, without any longitudinal shift, was typically 1.3% from the measured one (91 crystals) and the entropy at 298 K 1.2% (62), with nine in ten within about 6 and 4%, but one soft polar mode was 30% too low."}, "notes": ["The force constants are from frozen waves at 4 distinct wavevectors, on a superlattice that is at least 10 Å across.", "The LO–TO splitting is from Born charges and ε∞ found by perturbation theory in our DFT code with r²SCAN.", "The optical frequencies at Γ are without the shift of the longitudinal modes.", "The sums over the modes are given whether or not the crystal survives to each temperature, and leave out anharmonicity and thermal expansion.", "An instability between the calculated wavevectors could be missed, as could a weak one to a uniform strain.", "The Debye temperature is that of a Debye spectrum with the same mean frequency, and can lie far from the usual one, which rests on the sound waves.", "The dispersion's lines are in the reciprocal axes of the conventional cell, and run from Γ up to the wave that doubles the primitive cell. A point with * is interpolated, which is least sure for the lowest branches, and can make a real mode imaginary. At ζ = 0 the longitudinal modes have their shift for that direction."], "caution": "The crystal's structure or ground state is in some doubt; see the notes after the results.", "structure": {"cell": {"a": 5.275, "c": 10.976}, "sites": [["Rb", "4f", "1/3", "2/3", 0.5868], ["Na", "2b", 0, 0, 0.25], ["P", "2c", "1/3", "2/3", 0.25]], "relaxed_in": "r²SCAN+rVV10", "starting_structure": "a calculated one, made by putting other elements into a structure from the Materials Project or the Crystallography Open Database and relaxing it with the learned potential PET-OMat"}, "values": {"has_imaginary_modes": false, "highest_frequency_cm-1": 222, "optical_frequencies_at_gamma_cm-1": [53, 53, 58, 58, 63, 78, 78, 97, 99, 111, 112, 126, 126, 128, 128, 152, 174, 174, 175, 175, 183], "highest_longitudinal_frequency_at_gamma_cm-1": 222, "frequencies_at_zone_boundary_cm-1": {"A": [29, 29, 29, 29, 43, 43, 72, 72, 72, 72, 96, 96, 119, 119, 127, 127, 127, 127, 174, 174, 174, 174, 185, 185], "M": [39, 44, 44, 53, 57, 66, 76, 76, 77, 84, 88, 97, 123, 129, 130, 132, 138, 144, 160, 161, 172, 172, 191, 193], "L": [46, 46, 48, 48, 56, 56, 79, 79, 80, 80, 93, 93, 127, 127, 130, 130, 139, 139, 162, 162, 172, 172, 192, 192]}, "dispersion_cm-1": {"(ζ, 0, 0)": {"ζ = 0": [0, 0, 0, 53, 53, 58, 58, 63, 78, 78, 97, 99, 111, 112, 126, 126, 128, 132, 152, 174, 174, 175, 183, 222], "ζ = 1/8*": [18, 20, 32, 46, 57, 57, 59, 71, 76, 79, 96, 97, 114, 114, 125, 128, 129, 135, 150, 173, 175, 177, 179, 219], "ζ = 1/4*": [32, 35, 39, 54, 55, 66, 67, 67, 78, 81, 90, 97, 118, 121, 126, 130, 139, 142, 144, 164, 172, 174, 186, 213], "ζ = 3/8*": [35, 41, 46, 54, 57, 64, 73, 76, 78, 83, 87, 97, 122, 128, 128, 130, 138, 151, 152, 155, 172, 173, 188, 203], "ζ = 1/2": [39, 44, 44, 53, 57, 66, 76, 76, 77, 84, 88, 97, 123, 129, 130, 132, 138, 144, 160, 161, 172, 172, 191, 193]}, "(ζ, ζ, 0)": {"ζ = 0": [0, 0, 0, 53, 53, 58, 58, 63, 78, 78, 97, 99, 111, 112, 126, 126, 128, 132, 152, 174, 174, 175, 183, 222], "ζ = 1/6*": [37, 39, 41, 50, 53, 64, 73, 75, 77, 79, 91, 94, 120, 123, 132, 133, 141, 142, 142, 160, 173, 173, 187, 209], "ζ = 1/4*": [42, 42, 49, 51, 54, 62, 72, 78, 82, 89, 89, 90, 123, 129, 136, 143, 144, 147, 152, 155, 172, 172, 184, 194], "ζ = 1/3*": [39, 48, 48, 55, 55, 58, 68, 83, 83, 88, 88, 94, 126, 126, 135, 144, 152, 152, 159, 159, 173, 176, 177, 177], "ζ = 1/2": [39, 44, 44, 53, 57, 66, 76, 76, 77, 84, 88, 97, 123, 129, 130, 132, 138, 144, 160, 161, 172, 172, 191, 193]}, "(0, 0, ζ)": {"ζ = 0": [0, 0, 0, 53, 53, 58, 58, 63, 78, 78, 97, 99, 112, 122, 126, 126, 128, 128, 174, 174, 175, 175, 183, 186], "ζ = 1/8*": [7, 7, 11, 49, 49, 61, 61, 62, 77, 77, 96, 99, 113, 122, 126, 126, 128, 128, 174, 174, 175, 175, 183, 186], "ζ = 1/4*": [15, 15, 23, 43, 43, 58, 66, 66, 76, 76, 95, 98, 115, 121, 126, 126, 128, 128, 174, 174, 174, 174, 183, 186], "ζ = 3/8*": [22, 22, 33, 36, 36, 51, 69, 69, 75, 75, 95, 97, 117, 120, 126, 126, 127, 127, 174, 174, 174, 174, 184, 185], "ζ = 1/2": [29, 29, 29, 29, 43, 43, 72, 72, 72, 72, 96, 96, 119, 119, 127, 127, 127, 127, 174, 174, 174, 174, 185, 185]}}, "density_of_states": {"bin_width_cm-1": 20, "percent_of_modes": [0, 5, 15, 15, 14, 2, 17, 12, 11, 6, 2]}, "mean_frequency_cm-1": 109, "mean_frequency_by_element_cm-1": {"Rb": 72, "Na": 140, "P": 153}, "debye_temperature_of_the_mean_frequency_K": 209, "widest_gap_cm-1": 12, "branch_groups": [{"branches": 12, "range_cm-1": [0, 99], "kinetic_energy_percent": {"Rb": 91}}, {"branches": 12, "range_cm-1": [111, 222], "kinetic_energy_percent": {"P": 47, "Na": 44}}], "zero_point_energy_meV_per_atom": 20.3, "vibrational_free_energy_meV_per_atom": {"50 K": 19, "100 K": 12, "200 K": -17, "298 K": -58, "600 K": -227, "1000 K": -510}, "vibrational_entropy_J_per_K_mol_atoms": {"50 K": 8.1, "100 K": 19.5, "200 K": 34.8, "298 K": 44.4, "600 K": 61.6, "1000 K": 74.2}, "isochoric_heat_capacity_J_per_K_mol_atoms": {"50 K": 12.5, "100 K": 20.0, "200 K": 23.5, "298 K": 24.3, "600 K": 24.8, "1000 K": 24.9}, "isochoric_specific_heat_at_298_K_J_per_g_K": 0.432, "mean_on_site_force_constant_N_per_m": {"Rb": 30, "Na": 28, "P": 45}, "rms_displacement_along_one_axis_at_298_K_Å": {"Rb": 0.165, "Na": 0.167, "P": 0.134}, "rms_displacement_along_one_axis_at_0_K_Å": {"Rb": 0.057, "Na": 0.077, "P": 0.063}, "rms_displacement_by_axis_at_298_K_Å": {"Rb": {"c": 0.158, "perpendicular to c": 0.168}, "Na": {"c": 0.187, "perpendicular to c": 0.156}, "P": {"c": 0.15, "perpendicular to c": 0.125}}}, "ground_state": {"method": "r²SCAN+rVV10", "program": "our DFT code", "energy_above_hull_meV_per_atom": 0, "magnetic_order": "none"}, "repeats": [{"of": "harmonic phonons", "report": ["VASP repeated the harmonic phonons with r²SCAN+rVV10, on our DFT code's structure, at all its wavevectors. The Born charges and ε∞ are our DFT code's.", "Stability of the harmonic phonons in r²SCAN+rVV10: no mode is imaginary at the wavevectors that were calculated, and the interpolation finds none between them, though it can miss a weak instability to a uniform strain.", "At Γ the optical modes are at 53 (×2), 58 (×2), 64, 78 (×2), 97, 100, 110, 115, 126 (×2), 128 (×2), 152, 174 (×2), 175 (×2) and 184 cm⁻¹. That is without the field of a longitudinal wave, with which the highest is 222 cm⁻¹. No mode elsewhere is higher.", "On the zone's boundary, where a wave doubles the cell, the lowest mode at each point is 28 cm⁻¹ at A, 39 cm⁻¹ at M and 46 cm⁻¹ at L. The softest has 77% of its kinetic energy on Rb and 13% on P, and moves the atoms mostly perpendicular to c.", "Branches, with each element's share of their kinetic energy: 12 from 0 to 100 cm⁻¹ (91% Rb); 12 from 110 to 222 cm⁻¹ (47% P, 44% Na). The gap between them is 10 cm⁻¹ wide, and the frequency of its upper edge is 1.11 times that of its lower edge.", "The mean frequency is 109 cm⁻¹. By element it is 72 for Rb, 140 for Na and 153 for P. At 298 K the root-mean-square displacement along one axis, averaged over all directions, is 0.165 Å for Rb, 0.168 Å for Na and 0.135 Å for P.", "The zero-point energy is 20.3 meV per atom, and the vibrational free energy, with it, is −58 meV per atom at 298 K, −226 at 600 K and −510 at 1000 K. At 298 K the entropy is 44.3 and the heat capacity at constant volume 24.3 J/(K·mol of atoms), which is 97% of 3R. These leave out anharmonicity and thermal expansion.", "For this check both codes moved the atoms by about 0.025 Å, and not the first run's 0.003, so our test by energy that the electrons kept their state is looser. VASP's energy at rest isn't tested, since the codes' energies can't be compared.", "VASP repeated the forces on our DFT code's structure."], "run_times": {"this_calculation": ["Our DFT code, r²SCAN+rVV10 single point, 16 runs: from 15 s to 52 s (both of those: 16 atoms, 128 k-points) on 16 vCPUs, summing to 8.3 min.", "phonopy, phonon spectrum and thermal properties from given force constants (8 atoms): 2 s on 4 vCPUs (AMD EPYC)."]}}], "notes_on_the_results": {"notes": ["The zone's boundary is listed only where a wave doubles the cell. The softest mode there has 77% of its kinetic energy on Rb and 13% on P, and moves the atoms mostly perpendicular to c.", "The remaining notes are on the crystal's structure and ground state.", "At its size, the gap in r²SCAN+rVV10 is typically 20 to 40% too narrow, by our tests, and can be under half the real one."]}, "run_times": {"this_property": ["Our DFT code, r²SCAN+rVV10 single point (8 atoms, 256 k-points): 15 s on 4 vCPUs (Intel Xeon).", "Our DFT code, r²SCAN+rVV10 single point, 16 runs: from 14 s (8 atoms, 256 k-points) to 62 s (16 atoms, 128 k-points) on 16 vCPUs, summing to 7.8 min.", "Our DFT code, r²SCAN DFPT permittivity and Born charges with their ground state (8 atoms, 196 k-points, further k-points of its own for the field's response): 21 s on 16 vCPUs (Intel Xeon).", "phonopy, phonon spectrum and thermal properties from given force constants (8 atoms): 2 s on 4 vCPUs (AMD EPYC).", "phonopy, phonon density of states from given force constants (8 atoms): 2 s on 4 vCPUs (AMD EPYC).", "phonopy, phonon dispersion from given force constants (8 atoms): 2 s on 4 vCPUs (AMD EPYC).", "Together these used 2.2 vCPU-hours."]}}